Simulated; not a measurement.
{"formula": "Y3Ga3V2O12", "space_group": "C2/c", "property": "magnetic ground state among collinear orders", "method": {"name": "r²SCAN+U (U = 1 eV on V)", "program": "dft", "known_error": "On oxides and halides with a U in our tests, it told rightly whether a magnet has a net moment or is an antiferromagnet in 158 of 184, missed measured ordered moments by 0.3 μB on average, and gave an order to 10 of 11 that really have none. Its competing phases and elements may have used any of our builds. Put on one zero, their energies agreed within 0.13 meV per atom in nine of ten, but about one magnetic run in fifty ended in another state."}, "notes": ["The moments are spins alone, and a site's is that within a sphere whose radius is about 0.4 of its atom's shortest bond.", "A label such as V2 counts that element's sites, in the structure's order.", "In our tests on oxides, the gap in r²SCAN with a U missed measured ones by 0.5 eV on average, and was about as often too wide as too narrow.", "With a U, an order of the d orbitals can distort a crystal far more than it really does."], "caution": "Some of these results are doubtful; see the notes after them.", "structure": {"cell": {"a": 12.356, "b": 17.44, "c": 10.686, "beta": 125.32}, "sites": [["Y", "4e", 0, 0.1246, 0.25], ["Y", "4e", 0, 0.6249, 0.25], ["Y", "8f", 0.0631, 0.1877, 0.6255], ["Y", "8f", 0.1881, 0.4377, 0.3754], ["Ga", "8f", 0.0615, 0.3126, 0.1239], ["Ga", "8f", 0.1881, 0.0631, 0.8757], ["Ga", "8f", 0.2493, 0.1245, 0.2501], ["V", "4a", 0, 0, 0], ["V", "4b", 0, 0.5, 0], ["V", "4c", 0.25, 0.25, 0], ["V", "4d", 0.25, 0.25, 0.5], ["O", "8f", 0.0056, 0.4108, 0.1236], ["O", "8f", 0.0576, 0.2356, 0.4158], ["O", "8f", 0.0744, 0.1037, 0.0935], ["O", "8f", 0.0806, 0.2926, 0.9688], ["O", "8f", 0.108, 0.0132, 0.4158], ["O", "8f", 0.1308, 0.4522, 0.7057], ["O", "8f", 0.1315, 0.1612, 0.877], ["O", "8f", 0.1382, 0.4575, 0.9686], ["O", "8f", 0.1493, 0.0632, 0.6815], ["O", "8f", 0.176, 0.2979, 0.7942], ["O", "8f", 0.2152, 0.3109, 0.3206], ["O", "8f", 0.2293, 0.1437, 0.4048]], "relaxed_in": "r²SCAN+U (U = 1 eV on V)", "starting_structure": "a guess, made by putting other elements into another crystal's structure, and relaxing or resizing it with learned potentials"}, "values": {"magnetic_order": "antiferromagnetic", "kind_of_order_is_decided_in_this_method": false, "net_moment_μB_per_formula_unit": 0.0, "site_moments_μB": {"V2": [1.55, -1.55], "V3": [1.56, -1.56], "V4": [1.56, -1.56], "V1": [1.55, -1.55]}, "list_of_orders": [{"order": "the ground state's order (spins opposed in all of the V2–V2 pairs at 5.34 Å, all of the V1–V2 pairs at 5.34 Å, all of the V3–V4 pairs at 5.34 Å and all of the V2–V3 pairs at 5.34 Å)", "energy_meV_per_magnetic_atom": -0.4}, {"order": "spins opposed in none of the V2–V2 pairs at 5.34 Å, half of the V1–V2 pairs at 5.34 Å, all of the V3–V4 pairs at 5.34 Å and half of the V2–V3 pairs at 5.34 Å", "energy_meV_per_magnetic_atom": -0.2}, {"order": "spins opposed in all of the V2–V2 pairs at 5.34 Å, all of the V1–V2 pairs at 5.34 Å, half of the V3–V4 pairs at 5.34 Å and half of the V2–V3 pairs at 5.34 Å", "energy_meV_per_magnetic_atom": -0.2}, {"order": "parallel spins", "energy_meV_per_magnetic_atom": 0}]}, "ground_state": {"method": "r²SCAN+U", "program": "dft", "energy_above_hull_meV_per_atom": 0}, "notes_on_the_results": {"notes": ["By their coarse meshes of k-points, the list's energies can be several meV off.", "The lowest orders that were compared lie within 1 meV per magnetic atom of each other, so in this method the crystal would order only below about 10 K, if at all, unless other pairs of spins couple more strongly.", "The crystal's structure is within 0.1 Å of space group Ia-3d.", "The crystal's relaxation began in space group Ia-3d with 80 atoms in the primitive cell, and didn't keep that symmetry.", "The magnetic order is undecided, since the lowest states are too close to rank with confidence. One of them has a net moment of 1.0 μB per formula unit, and the values are for another. Spins are opposed in all of the V1–V1 pairs at 5.34 Å and in all of the V1–V2 pairs at 5.34 Å.", "This is the lowest state found from 51 collinear starts. The list's distances and energies, per V, are from rougher runs with fewer k-points, on the structure relaxed from parallel spins. With the full k-points, and relaxed only where that promised a gain, this state lies 0.4 meV per V below parallel spins. Relaxing this order promised next to no gain, so its structure is the one to which the parallel start relaxed. In the rougher runs, an opposed order at −0.2 meV per V has a gap in r²SCAN+U that is 0.22 eV wider than parallel spins'. The list leaves out further states, from −0.2 up.", "The electrons with a U may settle in several states, and this is the lowest that a search found in this cell. The orbitals with a U have less symmetry than the starting structure, and the atoms were free to follow. A run that starts from free atoms' orbitals, with high parallel spins, ends instead in a metal. That lies 41 meV per atom above the lowest state that a search of the orbitals finds, with both on a starting guess that a learned potential had relaxed and DFT hadn't."]}}